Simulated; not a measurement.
{"formula": "Ce3YN4", "space_group": "Cmmm", "property": "magnetic ordering temperature, exchange couplings and magnons", "method": {"name": "r²SCAN linear response, with a classical Monte Carlo", "program": "The DFT code and UppASD 6.0.2"}, "notes": ["The spins are turned slightly, with all the electrons free to relax, and the energy is mapped on E = −Σ J e·e over pairs of unit vectors, so a positive J favours parallel spins.", "The response is on a k-mesh of 686 points, with 92 empty bands and a smearing of 0.1 eV.", "The Curie–Weiss temperature is much rougher than an ordering temperature, and can have the wrong sign where couplings compete.", "An element's sites are numbered as they come in the structure.", "The remaining notes are on the crystal's structure and ground state.", "r²SCAN leaves the 4f electron of trivalent Ce at the Fermi level, which can make an insulator a metal. A partly filled 4f shell has several states in r²SCAN, and a calculation can end in one that is up to 0.1 eV per atom above the lowest.", "r²SCAN can give a metal moments that are too large, or that the real one lacks, and can choose the wrong order."], "caution": "Some of these results are doubtful; see the notes after them.", "structure": {"cell": {"a": 7.127, "b": 10.064, "c": 3.557}, "sites": [["Ce", "2a", 0, 0, 0], ["Ce", "4f", 0.25, 0.25, 0.5], ["Y", "2b", 0.5, 0, 0], ["N", "4h", 0.2537, 0, 0.5], ["N", "4i", 0, 0.2531, 0]], "relaxed_in": "r²SCAN", "starting_structure": "a calculated one from the Alexandria database"}, "values": {"curie_temperature_K": null}, "ground_state": {"method": "r²SCAN", "program": "dft", "energy_above_hull_meV_per_atom": 16, "magnetic_order": "ferromagnetic", "kind_of_order_is_decided_in_this_method": false}, "notes_on_the_results": {"notes": ["Because of the f moments of Ce, none of the figures below is given as a value.", "In this calculation it is a metal. Its spins are Ce1 0.69 and Ce2 0.67 μB, with what they induce around them. Spin–orbit coupling is left out, and the functional describes the f moments of Ce badly, so what follows may be far from the truth.", "The chief couplings in meV, each with the first atom's number of such neighbours: Ce1–Ce1 +0.01 (2 at 3.56 Å); Ce1–Ce2 +3.95 (8 at 3.56 Å), −0.50 (8 at 6.17 Å), −0.26 (8 at 6.17 Å); Ce2–Ce2 +5.38 (4 at 3.56 Å), −1.19 (2 at 5.03 Å), −0.49 (4 at 5.03 Å), −0.46 (2 at 6.16 Å), −0.29 (6 at 6.16 Å), −0.28 to −0.04 (12 at 7.12 Å). They are chosen by strength, number and nearness, and the strongest left out is Ce1–Ce1 −0.43 to −0.32 (12 at 7.12 Å).", "All of one atom's couplings add up to: Ce1 +17.6, Ce2 +22.5 meV. The model fades them out between 7 and 14 Å, and each sum is of the faded ones, though the chief couplings are given whole. Couplings that aren't listed change these sums markedly.", "Cooled in UppASD, the model ends in a spiral with a period of about 15 Å, 2.0 meV per spin below this order. That gain is 16.3% of the cooled state's energy. In that state the Ce1–Ce2 pairs at 3.56 Å that are parallel in this order have a mean cosine of +0.50, and the Ce2–Ce2 pairs at 6.16 Å that are parallel in this order have a mean cosine of −0.50.", "In a classical Monte Carlo (UppASD) the cooled state orders at 62 K, against 112 K in mean field. That state isn't the collinear order that was calculated. Couplings from small turns may not hold so far from the calculated order, so they suggest only that turning some spins would lower it. Moments this small change their size as they turn, which the model leaves out, so the temperatures may be wrong by a factor of two or more. The Curie–Weiss temperature is +80 K.", "The remaining notes are on the crystal's structure and ground state.", "The magnetic order is undecided, since the lowest states are too close to rank with confidence."]}, "run_times": {"this_property": ["r²SCAN single point (8 atoms, 120 k-points, spin-polarised, light settings): 13 s on 4 vCPUs (Intel Xeon).", "r²SCAN single point with exchange couplings (8 atoms, 686 k-points, spin-polarised): 23 min on 16 vCPUs (Intel Xeon).", "UppASD, classical Heisenberg Monte Carlo temperature scan with the model's ground state (3 spins and 413 couplings per cell, supercells of some thousands of spins): 41 s on 16 vCPUs (Intel Xeon).", "Together these used 6.4 vCPU-hours."]}}